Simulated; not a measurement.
{"formula": "Rb2PbNpBr8", "space_group": "P2/m", "property": "electric field gradients and quadrupole couplings", "method": {"name": "r²SCAN+U (U = 1 eV on Np)", "program": "dft", "known_error": "In our tests on 74 crystals, none a known magnet or with a U, 83 quadrupole couplings lay typically 10% from the measured ones, but small ones can be far off, and in four salts with nearly degenerate d orbitals Fe's Mössbauer splittings were mostly 1.6 to 3 times too large."}, "notes": ["The gradients are for atoms at rest. Vzz is the tensor's principal value of largest size. A coupling is the size of eQVzz/h, for the isotope's tabulated quadrupole moment Q (Stone, IAEA, INDC(NDS)-0833, 2021). A site's number counts its element's sites in the structure's order.", "Spin–orbit coupling is left out, which can move the gradients at and beside Pb and Np. In our tests it moved some heavy elements' by next to nothing, and Bi's in Bi₂Se₃ by over half.", "We haven't compared a gradient at Pb with measurement, so the known error doesn't cover it.", "The gradients are those of the magnetic state, whose order, uneven filling of the orbitals or slight distortion can give a site a gradient or an asymmetry that the structure's symmetry forbids. Where it makes a site's atoms differ, the largest is given. An NQR line leaves out the hyperfine field of that order, which would split it.", "The remaining notes are on the crystal's structure and ground state.", "The ground state's moments on neptunium are the spins alone, without the orbital moments that spin–orbit coupling brings. The real moments on neptunium, and their order, may be quite different, or they may vanish.", "r²SCAN+U can choose the wrong magnetic order, or give one to a crystal that really has none."], "caution": "The crystal's structure or ground state is in some doubt; see the notes after the results.", "values": {"sites": {"Rb": {"Vzz_1e21_V_per_m2": -3.49, "asymmetry": 0.45, "isotope": "87Rb", "quadrupole_coupling_size_MHz": 11.3, "highest_NQR_line_MHz": 5.83}, "Pb": {"Vzz_1e21_V_per_m2": -36.7, "asymmetry": 0.26}, "Np": {"Vzz_1e21_V_per_m2": null}, "Br1": {"Vzz_1e21_V_per_m2": 14.3, "asymmetry": 0.0, "Vzz_axis": "towards a neighbouring Pb", "isotope": "79Br", "quadrupole_coupling_size_MHz": 107, "highest_NQR_line_MHz": 53.4}, "Br2": {"Vzz_1e21_V_per_m2": 14.2, "asymmetry": 0.0, "Vzz_axis": "towards a neighbouring Np", "isotope": "79Br", "quadrupole_coupling_size_MHz": 106, "highest_NQR_line_MHz": 53.2}, "Br3": {"Vzz_1e21_V_per_m2": -14.0, "asymmetry": 0.57, "Vzz_axis": "at 87° to its shortest bond (to Np)", "isotope": "79Br", "quadrupole_coupling_size_MHz": 105, "highest_NQR_line_MHz": 55.0}}}, "structure": {"cell": {"a": 6.722, "b": 9.106, "c": 8.133, "beta": 90.08}, "sites": [["Rb", "2i", 0, 0.2489, 0], ["Pb", "1g", 0.5, 0, 0.5], ["Np", "1h", 0.5, 0.5, 0.5], ["Br", "2m", 0.2657, 0, 0.198], ["Br", "2n", 0.2926, 0.5, 0.2082], ["Br", "4o", 0.2578, 0.2756, 0.6219]], "relaxed_in": "r²SCAN+U (U = 1 eV on Np)", "starting_structure": "a calculated one from the Alexandria database"}, "ground_state": {"method": "r²SCAN+U", "program": "dft", "energy_above_hull_meV_per_atom": 78, "magnetic_order": "ferromagnetic", "kind_of_order_is_decided_in_this_method": false}, "notes_on_the_results": {"notes": ["In 10²¹ V/m², Vzz comes out as +11.7 (asymmetry 0.13) at Np. That isn't given as a value, since the f shell may be partly filled, and this calculation can't be relied on for which of its orbitals are filled.", "By Löwdin's projections, Br1's p orbital along the axis of Vzz holds 1.76 electrons, and the two across it 1.94 each on average; Br2's p orbital along the axis of Vzz holds 1.71 electrons, and the two across it 1.86 each on average; Br3's p orbital along the axis of Vzz holds 1.87 electrons, and the two across it 1.74 each on average. These counts move charge from anions to cations, so they compare only between sites with like neighbours, and to about 0.03 electron. In our tests an imbalance of under 0.2 electron followed the gradient poorly.", "The remaining notes are on the crystal's structure and ground state.", "The magnetic order is undecided, since the lowest states are too close to rank with confidence.", "The electrons with a U may settle in several states, and this is the lowest that a search found in this cell."]}, "run_times": {"this_property": ["r²SCAN+U single point with electric field gradients (12 atoms, 72 k-points, spin-polarised): 1.8 min on 16 vCPUs (Intel Xeon).", "r²SCAN+U single point (12 atoms, 72 k-points, spin-polarised): 49 s on 16 vCPUs (Intel Xeon).", "Together these used 42 vCPU-minutes."]}}